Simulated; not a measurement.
{"formula": "Y2Zn2GeSi", "space_group": "Pmmn", "property": "relaxed structure and formation energy", "method": {"name": "r²SCAN", "program": "dft", "known_error": "On alloys and other crystals with few anions or none in our tests, it missed measured formation enthalpies by 0.05 eV per atom and volumes by 1.5% on average. Its competing phases and elements may have used any of our builds. Put on one zero, their energies agreed within 0.13 meV per atom in nine of ten, but about one magnetic run in fifty ended in another state."}, "notes": ["A learned potential took the relaxation's first steps, and DFT finished it. No distortion of lower symmetry was looked for, except any that an order of spins or orbitals brings, so the crystal may be unstable against one.", "The hull is built from a list of measured and predicted phases of these elements, in the same method. Most of those were relaxed by a learned potential and then loosely by DFT, which in a few left the potential's cell as it was.", "In our tests the cohesive energies of 22 transition metals missed by 0.4 eV per atom on average, and a compound carries its elements' errors in proportion.", "The states at the Fermi level are averaged over about 0.1 eV.", "A label such as Zn1 counts that element's sites, in the structure's order.", "Our list of phases has no other structure of this formula, so none was compared."], "structure": {"origin_choice": 2, "cell": {"a": 4.108, "b": 8.148, "c": 7.121}, "sites": [["Y", "4e", 0.25, 0.5008, 0.2476], ["Zn", "2a", 0.25, 0.25, 0.9214], ["Zn", "2b", 0.25, 0.75, 0.5883], ["Ge", "2a", 0.25, 0.25, 0.5839], ["Si", "2b", 0.25, 0.75, 0.9174]], "relaxed_in": "r²SCAN", "before_relaxation": {"source": "a calculated one, made by putting other elements into a structure from the Materials Project or the Crystallography Open Database and relaxing it with the learned potential PET-OMat", "space_group": "Pmmn", "origin_choice": 2, "cell": {"a": 4.142, "b": 8.091, "c": 7.182}, "sites": [["Y", "4e", 0.25, 0.5002, 0.2469], ["Zn", "2a", 0.25, 0.25, 0.9214], ["Zn", "2b", 0.25, 0.75, 0.5883], ["Ge", "2a", 0.25, 0.25, 0.5842], ["Si", "2b", 0.25, 0.75, 0.9175]]}}, "values": {"formation_energy_eV_per_atom": -0.732, "energy_above_hull_meV_per_atom": 19, "cohesive_energy_eV_per_atom": 4.02, "band_gap_eV": 0.0, "states_at_fermi_level_per_eV_per_atom": 0.44, "unenhanced_sommerfeld_coefficient_mJ_per_K2_per_mol_of_atoms": 1.04, "density_g_per_cm3": 5.7, "volume_Å3_per_atom": 19.86, "magnetic_order": "none", "dimensions_of_bonding": 3, "is_polar": false, "nearest_neighbours_Å": {"Zn–Si": 2.34, "Zn–Ge": 2.39, "Y–Zn": 3.09}, "neighbours": {"Y": "6 Zn at 3.09 to 3.16 Å, 3 Si (1 at 3.11 and 2 at 3.13 Å) and 3 Ge (2 at 3.13 and 1 at 3.15 Å)", "Zn1": "2 Si at 2.35 Å, 1 Ge at 2.40 Å and 6 Y (2 at 3.09 and 4 at 3.13 Å)", "Zn2": "1 Si at 2.34 Å, 2 Ge at 2.39 Å and 6 Y (4 at 3.12 and 2 at 3.16 Å)", "Ge": "3 Zn (2 at 2.39 and 1 at 2.40 Å) and 6 Y (4 at 3.13 and 2 at 3.15 Å)", "Si": "3 Zn (1 at 2.34 and 2 at 2.35 Å) and 6 Y (2 at 3.11 and 4 at 3.13 Å)"}, "lowest_mixture_of_other_formulas": [{"formula": "YZnGe", "space_group": "P6_3/mmc", "share_of_atoms": 0.5, "formation_energy_eV_per_atom": -0.776, "structure_is_from": "the Materials Project"}, {"formula": "YZnSi", "space_group": "P6_3/mmc", "share_of_atoms": 0.5, "formation_energy_eV_per_atom": -0.727, "structure_is_by_analogy": true}], "energy_above_that_mixture_meV_per_atom": 19}, "notes_on_the_results": {"notes": ["The formation energy is relative to hcp Y (ferromagnetic in r²SCAN, unlike the real metal; the moments lower that metal by about 40 meV per Y atom), hcp Zn, diamond Ge and diamond Si.", "No lower state came from starting with parallel or opposed spins."]}, "run_times": {"relaxation_and_ground_state": ["The learned potential PET-MAD, first guess at the structure, which DFT may not use (12 atoms): 12 s on 4 vCPUs (AMD EPYC).", "r²SCAN single point, 9 runs (12 atoms): from 11 s (144 k-points, light settings) to 26 s (144 k-points, spin-polarised, light settings) on 4 vCPUs (AMD EPYC), summing to 2.8 min.", "r²SCAN single point, 3 runs (spin-polarised, light settings): from 11 s (12 atoms, 144 k-points) to 16 s (24 atoms, 96 k-points) on 16 vCPUs (AMD EPYC), summing to 38 s.", "r²SCAN relaxation (12 atoms, 168 k-points, 6 steps): 12 s on 16 vCPUs (AMD EPYC).", "r²SCAN single point with band energies (12 atoms, 200 k-points, bands at 184 k-points): 14 s on 16 vCPUs (AMD EPYC).", "Together these used 29 vCPU-minutes."]}}